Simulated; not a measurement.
{"material": "amorphous Hf₀.₈In₀.₂O₁.₉ on GaN", "family": "amorphous insulators on GaN and silicon carbide", "design": {"channel": "GaN", "host": "Hf", "guest": "In", "share": 0.2, "nitrogen": 0}, "what": "one periodic stack of amorphous Hf₀.₈In₀.₂O₁.₉ and GaN(0001), with two interfaces", "formula": "Ga120Hf32In8H18N120O85", "method": "Quenched from the melt with the learned potential PET-MAD, and partly relaxed in r²SCAN with the channel's inner planes held. The barriers use this stack's line-up, HSE06 edges for the channel, and dielectric-dependent PBE0 edges for the vibrating glass. The channel is two mirrored halves, whose backs are capped with hydrogen and face each other across a gap.", "check_against_measurements": {"summary": "Barriers for holes were compared with 18 photoemission values from three groups, mostly of simple oxides on GaN. A change of insulator within one group's values was 0.63 eV off, against 1.03 eV for predicting no change, but among the metal oxides alone it was hardly better than predicting no change. Barriers for electrons failed the same check (1.6 eV off, no better than no change), and oxynitrides, the interface's own dipole and the other properties are unchecked.", "properties": {"barrier for holes": {"bar": "missed, with an error in a change of 0.63 eV, where 0.5 was allowed and predicting no change gives 1.03", "least_change_taken_as_resolved": "0.65 eV"}}, "failed": {"barrier for electrons": "an error in a change of 1.63 eV, against a bar of 0.50 and 1.60 for predicting no change"}}, "known_limit": "Against 12 measured cases on GaN and SiC, ten of this method's conduction edges were within about 0.8 eV, as often high as low. MgO's was about 3 eV too low, and that of an oxide of Al and Ti 1.5 eV too high. So a change in the barrier for electrons between insulators was no better than predicting none.", "caveats": ["By our own rule, a cell is partly crystallised if its cations' strongest Bragg peak is over half a perfect crystal's. Glassy ones have 0.15 to 0.4 of it, and some lie between.", "The hybrid's gaps of these glasses can miss those of real films by about 2 eV either way. Silica's is 9.9 eV against a measured 8.9 (Afanas'ev and Stesmans, 2000), and MgO's barriers on GaN are 2.3 eV for holes and 0.1 for electrons, against a measured 1.2 and 2.8 (Supardan and colleagues, 2019)."], "against_photoemission": "This very pair wasn't compared. In the check's HfO₂ on GaN, the barrier for holes is 0.31 eV above the median of 2 series of measurements (whose values span 1.3 eV). This design may miss by another amount.", "quench_ps": 13.8, "partly_crystallised": false, "strongest_bragg_peak_of_the_cations": 0.284, "barriers_ev": {"electrons": 0.592, "holes": 1.239}, "r2scan_gap_at_one_k_point_ev": 2.407, "largest_force_left_ev_angstrom": 0.036, "structure_from_learned_potential": {"lattice_angstrom": [[9.567, 5.524, 0.0], [-9.567, 5.524, 0.0], [0.0, 0.0, 46.624]], "sites_fractional": [["Ga", 0.9952, 0.4904, 0.6025], ["Ga", 0.1665, 0.8283, 0.6044], ["Ga", 0.9962, 0.9951, 0.6007], ["Ga", 0.1639, 0.3256, 0.6032], ["Ga", 0.3337, 0.6604, 0.6033], ["Ga", 0.3291, 0.1613, 0.6005], ["Ga", 0.5008, 0.4916, 0.6016], ["Ga", 0.6614, 0.8266, 0.599], ["Ga", 0.4959, 0.9927, 0.6037], ["Ga", 0.6646, 0.3277, 0.5983], ["Ga", 0.8351, 0.6625, 0.6018], ["Ga", 0.828, 0.1568, 0.6018], ["N", 0.1647, 0.6594, 0.5897], ["N", 0.3302, 0.9946, 0.5888], ["N", 0.1631, 0.1621, 0.5876], ["N", 0.3321, 0.4927, 0.5893], ["N", 0.4943, 0.8271, 0.5876], ["N", 0.4964, 0.3266, 0.5869], ["N", 0.6661, 0.6598, 0.588], ["N", 0.8296, 0.9935, 0.5871], ["N", 0.6623, 0.1574, 0.5879], ["N", 0.8329, 0.4947, 0.5871], ["N", 0.0028, 0.8318, 0.5883], ["N", 0.9971, 0.3247, 0.5888], ["Ga", 0.1665, 0.666, 0.5471], ["Ga", 0.3328, 0.9985, 0.5468], ["Ga", 0.1662, 0.1666, 0.546], ["Ga", 0.333, 0.4993, 0.5468], ["Ga", 0.4985, 0.8327, 0.5461], ["Ga", 0.4991, 0.3326, 0.5454], ["Ga", 0.6668, 0.6653, 0.5461], ["Ga", 0.8332, 0.9998, 0.5456], ["Ga", 0.6658, 0.1643, 0.5461], ["Ga", 0.834, 0.4999, 0.5457], ["Ga", 0.0011, 0.8333, 0.5465], ["Ga", 0.9999, 0.3324, 0.5466], ["N", 0.0, 0.5, 0.5324], ["N", 0.1667, 0.8333, 0.5324], ["N", 0.0, 0.0, 0.5324], ["N", 0.1667, 0.3333, 0.5324], ["N", 0.3333, 0.6667, 0.5324], ["N", 0.3333, 0.1667, 0.5324], ["N", 0.5, 0.5, 0.5324], ["N", 0.6667, 0.8333, 0.5324], ["N", 0.5, 0.0, 0.5324], ["N", 0.6667, 0.3333, 0.5324], ["N", 0.8333, 0.6667, 0.5324], ["N", 0.8333, 0.1667, 0.5324], ["Ga", 0.0, 0.5, 0.4904], ["Ga", 0.1667, 0.8333, 0.4904], ["Ga", 0.0, 0.0, 0.4904], ["Ga", 0.1667, 0.3333, 0.4904], ["Ga", 0.3333, 0.6667, 0.4904], ["Ga", 0.3333, 0.1667, 0.4904], ["Ga", 0.5, 0.5, 0.4904], ["Ga", 0.6667, 0.8333, 0.4904], ["Ga", 0.5, 0.0, 0.4904], ["Ga", 0.6667, 0.3333, 0.4904], ["Ga", 0.8333, 0.6667, 0.4904], ["Ga", 0.8333, 0.1667, 0.4904], ["N", 0.1667, 0.6667, 0.4766], ["N", 0.3333, 1.0, 0.4766], ["N", 0.1667, 0.1667, 0.4766], ["N", 0.3333, 0.5, 0.4766], ["N", 0.5, 0.8333, 0.4766], ["N", 0.5, 0.3333, 0.4766], ["N", 0.6667, 0.6667, 0.4766], ["N", 0.8333, 1.0, 0.4766], ["N", 0.6667, 0.1667, 0.4766], ["N", 0.8333, 0.5, 0.4766], ["N", 0.0, 0.8333, 0.4766], ["N", 1.0, 0.3333, 0.4766], ["Ga", 0.1667, 0.6667, 0.4347], ["Ga", 0.3333, 1.0, 0.4347], ["Ga", 0.1667, 0.1667, 0.4347], ["Ga", 0.3333, 0.5, 0.4347], ["Ga", 0.5, 0.8333, 0.4347], ["Ga", 0.5, 0.3333, 0.4347], ["Ga", 0.6667, 0.6667, 0.4347], ["Ga", 0.8333, 1.0, 0.4347], ["Ga", 0.6667, 0.1667, 0.4347], ["Ga", 0.8333, 0.5, 0.4347], ["Ga", 0.0, 0.8333, 0.4347], ["Ga", 1.0, 0.3333, 0.4347], ["N", 0.0, 0.5, 0.4209], ["N", 0.1667, 0.8333, 0.4209], ["N", 0.0, 0.0, 0.4209], ["N", 0.1667, 0.3333, 0.4209], ["N", 0.3333, 0.6667, 0.4209], ["N", 0.3333, 0.1667, 0.4209], ["N", 0.5, 0.5, 0.4209], ["N", 0.6667, 0.8333, 0.4209], ["N", 0.5, 0.0, 0.4209], ["N", 0.6667, 0.3333, 0.4209], ["N", 0.8333, 0.6667, 0.4209], ["N", 0.8333, 0.1667, 0.4209], ["Ga", 0.0, 0.5, 0.379], ["Ga", 0.1667, 0.8333, 0.379], ["Ga", 0.0, 0.0, 0.379], ["Ga", 0.1667, 0.3333, 0.379], ["Ga", 0.3333, 0.6667, 0.379], ["Ga", 0.3333, 0.1667, 0.379], ["Ga", 0.5, 0.5, 0.379], ["Ga", 0.6667, 0.8333, 0.379], ["Ga", 0.5, 0.0, 0.379], ["Ga", 0.6667, 0.3333, 0.379], ["Ga", 0.8333, 0.6667, 0.379], ["Ga", 0.8333, 0.1667, 0.379], ["N", 0.1667, 0.6667, 0.3652], ["N", 0.3333, 1.0, 0.3652], ["N", 0.1667, 0.1667, 0.3652], ["N", 0.3333, 0.5, 0.3652], ["N", 0.5, 0.8333, 0.3652], ["N", 0.5, 0.3333, 0.3652], ["N", 0.6667, 0.6667, 0.3652], ["N", 0.8333, 1.0, 0.3652], ["N", 0.6667, 0.1667, 0.3652], ["N", 0.8333, 0.5, 0.3652], ["N", 0.0, 0.8333, 0.3652], ["N", 1.0, 0.3333, 0.3652], ["H", 0.3333, 1.0, 0.3434], ["H", 0.1667, 0.1667, 0.3434], ["H", 0.3333, 0.5, 0.3434], ["H", 0.5, 0.8333, 0.3434], ["H", 0.6667, 0.6667, 0.3434], ["H", 0.6667, 0.1667, 0.3434], ["H", 0.8333, 0.5, 0.3434], ["H", 0.0, 0.8333, 0.3434], ["H", 1.0, 0.3333, 0.3434], ["Ga", 0.9995, 0.4988, 0.9999], ["Ga", 0.1659, 0.8301, 0.9991], ["Ga", 0.0024, 0.004, 0.9993], ["Ga", 0.1675, 0.3335, 0.9993], ["Ga", 0.3321, 0.6691, 0.9982], ["Ga", 0.3311, 0.167, 0.0008], ["Ga", 0.5004, 0.5017, 0.0073], ["Ga", 0.6678, 0.8346, 0.9991], ["Ga", 0.5015, 0.0014, 0.999], ["Ga", 0.67, 0.3335, 0.0001], ["Ga", 0.8304, 0.6626, 0.0011], ["Ga", 0.8322, 0.1658, 0.9996], ["N", 0.1675, 0.6662, 0.014], ["N", 0.3333, 0.9995, 0.0132], ["N", 0.1672, 0.1681, 0.0148], ["N", 0.3336, 0.5042, 0.0135], ["N", 0.5, 0.8334, 0.0126], ["N", 0.5006, 0.3338, 0.0136], ["N", 0.6657, 0.6697, 0.0151], ["N", 0.8332, 0.9986, 0.0135], ["N", 0.6653, 0.1643, 0.0145], ["N", 0.8344, 0.4989, 0.0145], ["N", 0.9993, 0.8331, 0.0124], ["N", 0.0004, 0.3321, 0.0132], ["Ga", 0.167, 0.6667, 0.0555], ["Ga", 0.3336, 0.9993, 0.0552], ["Ga", 0.1664, 0.1668, 0.0559], ["Ga", 0.3315, 0.5008, 0.0561], ["Ga", 0.5002, 0.8336, 0.0549], ["Ga", 0.5003, 0.3315, 0.0563], ["Ga", 0.6682, 0.6691, 0.0568], ["Ga", 0.8336, 0.0, 0.0553], ["Ga", 0.6666, 0.1657, 0.0557], ["Ga", 0.834, 0.4996, 0.0558], ["Ga", 0.0009, 0.8341, 0.055], ["Ga", 0.9998, 0.3329, 0.0552], ["N", 0.0, 0.5, 0.0694], ["N", 0.1667, 0.8333, 0.0694], ["N", 0.0, 0.0, 0.0694], ["N", 0.1667, 0.3333, 0.0694], ["N", 0.3333, 0.6667, 0.0694], ["N", 0.3333, 0.1667, 0.0694], ["N", 0.5, 0.5, 0.0694], ["N", 0.6667, 0.8333, 0.0694], ["N", 0.5, 0.0, 0.0694], ["N", 0.6667, 0.3333, 0.0694], ["N", 0.8333, 0.6667, 0.0694], ["N", 0.8333, 0.1667, 0.0694], ["Ga", 0.0, 0.5, 0.1114], ["Ga", 0.1667, 0.8333, 0.1114], ["Ga", 0.0, 0.0, 0.1114], ["Ga", 0.1667, 0.3333, 0.1114], ["Ga", 0.3333, 0.6667, 0.1114], ["Ga", 0.3333, 0.1667, 0.1114], ["Ga", 0.5, 0.5, 0.1114], ["Ga", 0.6667, 0.8333, 0.1114], ["Ga", 0.5, 0.0, 0.1114], ["Ga", 0.6667, 0.3333, 0.1114], ["Ga", 0.8333, 0.6667, 0.1114], ["Ga", 0.8333, 0.1667, 0.1114], ["N", 0.1667, 0.6667, 0.1251], ["N", 0.3333, 1.0, 0.1251], ["N", 0.1667, 0.1667, 0.1251], ["N", 0.3333, 0.5, 0.1251], ["N", 0.5, 0.8333, 0.1251], ["N", 0.5, 0.3333, 0.1251], ["N", 0.6667, 0.6667, 0.1251], ["N", 0.8333, 1.0, 0.1251], ["N", 0.6667, 0.1667, 0.1251], ["N", 0.8333, 0.5, 0.1251], ["N", 0.0, 0.8333, 0.1251], ["N", 1.0, 0.3333, 0.1251], ["Ga", 0.1667, 0.6667, 0.1671], ["Ga", 0.3333, 1.0, 0.1671], ["Ga", 0.1667, 0.1667, 0.1671], ["Ga", 0.3333, 0.5, 0.1671], ["Ga", 0.5, 0.8333, 0.1671], ["Ga", 0.5, 0.3333, 0.1671], ["Ga", 0.6667, 0.6667, 0.1671], ["Ga", 0.8333, 1.0, 0.1671], ["Ga", 0.6667, 0.1667, 0.1671], ["Ga", 0.8333, 0.5, 0.1671], ["Ga", 0.0, 0.8333, 0.1671], ["Ga", 1.0, 0.3333, 0.1671], ["N", 0.0, 0.5, 0.1808], ["N", 0.1667, 0.8333, 0.1808], ["N", 0.0, 0.0, 0.1808], ["N", 0.1667, 0.3333, 0.1808], ["N", 0.3333, 0.6667, 0.1808], ["N", 0.3333, 0.1667, 0.1808], ["N", 0.5, 0.5, 0.1808], ["N", 0.6667, 0.8333, 0.1808], ["N", 0.5, 0.0, 0.1808], ["N", 0.6667, 0.3333, 0.1808], ["N", 0.8333, 0.6667, 0.1808], ["N", 0.8333, 0.1667, 0.1808], ["Ga", 0.0, 0.5, 0.2228], ["Ga", 0.1667, 0.8333, 0.2228], ["Ga", 0.0, 0.0, 0.2228], ["Ga", 0.1667, 0.3333, 0.2228], ["Ga", 0.3333, 0.6667, 0.2228], ["Ga", 0.3333, 0.1667, 0.2228], ["Ga", 0.5, 0.5, 0.2228], ["Ga", 0.6667, 0.8333, 0.2228], ["Ga", 0.5, 0.0, 0.2228], ["Ga", 0.6667, 0.3333, 0.2228], ["Ga", 0.8333, 0.6667, 0.2228], ["Ga", 0.8333, 0.1667, 0.2228], ["N", 0.1667, 0.6667, 0.2365], ["N", 0.3333, 1.0, 0.2365], ["N", 0.1667, 0.1667, 0.2365], ["N", 0.3333, 0.5, 0.2365], ["N", 0.5, 0.8333, 0.2365], ["N", 0.5, 0.3333, 0.2365], ["N", 0.6667, 0.6667, 0.2365], ["N", 0.8333, 1.0, 0.2365], ["N", 0.6667, 0.1667, 0.2365], ["N", 0.8333, 0.5, 0.2365], ["N", 0.0, 0.8333, 0.2365], ["N", 1.0, 0.3333, 0.2365], ["H", 0.3333, 1.0, 0.2584], ["H", 0.1667, 0.1667, 0.2584], ["H", 0.3333, 0.5, 0.2584], ["H", 0.5, 0.8333, 0.2584], ["H", 0.6667, 0.6667, 0.2584], ["H", 0.6667, 0.1667, 0.2584], ["H", 0.8333, 0.5, 0.2584], ["H", 0.0, 0.8333, 0.2584], ["H", 1.0, 0.3333, 0.2584], ["O", 0.0992, 0.6159, 0.7711], ["In", 0.6887, 0.6072, 0.8393], ["O", 0.4083, 0.942, 0.7096], ["O", 0.9661, 0.053, 0.8116], ["O", 0.8322, 0.1385, 0.8603], ["Hf", 0.1517, 0.6445, 0.9345], ["O", 0.1666, 0.4889, 0.9037], ["Hf", 0.5046, 0.8187, 0.9315], ["O", 0.7256, 0.7618, 0.6838], ["O", 0.1815, 0.9419, 0.8584], ["Hf", 0.5, 0.3052, 0.6647], ["O", 0.2047, 0.344, 0.9614], ["O", 0.8723, 0.6658, 0.8636], ["O", 0.6168, 0.2409, 0.6895], ["Hf", 0.8704, 0.8117, 0.7162], ["Hf", 0.8067, 0.9674, 0.6652], ["Hf", 0.7847, 0.9566, 0.8373], ["O", 0.0172, 0.6656, 0.9063], ["O", 0.7397, 0.0341, 0.6994], ["Hf", 0.3901, 0.0747, 0.8191], ["O", 0.6748, 0.4766, 0.908], ["O", 0.4354, 0.5184, 0.7518], ["O", 0.1762, 0.4523, 0.7296], ["In", 0.844, 0.003, 0.9349], ["O", 0.6732, 0.3746, 0.8595], ["O", 0.1593, 0.3126, 0.6437], ["Hf", 0.5121, 0.8906, 0.7927], ["In", 0.0102, 0.2717, 0.8056], ["Hf", 0.8479, 0.4962, 0.886], ["O", 0.3481, 0.2297, 0.845], ["Hf", 0.9974, 0.6499, 0.6663], ["O", 0.4701, 0.9663, 0.6423], ["O", 0.9927, 0.185, 0.7637], ["O", 0.492, 0.1641, 0.9136], ["Hf", 0.5832, 0.8971, 0.7243], ["O", 0.9527, 0.9616, 0.8637], ["O", 0.9583, 0.3204, 0.6876], ["O", 0.4856, 0.7763, 0.6901], ["O", 0.3518, 0.6523, 0.6433], ["O", 0.6544, 0.3157, 0.6378], ["O", 0.5012, 0.1034, 0.8588], ["O", 0.3307, 0.185, 0.6928], ["O", 0.171, 0.6356, 0.6838], ["O", 0.8027, 0.1342, 0.642], ["O", 0.8735, 0.6679, 0.6393], ["O", 0.8368, 0.4774, 0.6868], ["In", 0.0851, 0.0631, 0.7698], ["Hf", 0.7235, 0.2322, 0.8413], ["Hf", 0.4861, 0.2954, 0.8824], ["O", 0.121, 0.2722, 0.8468], ["O", 0.9942, 0.7544, 0.7], ["O", 0.0123, 0.172, 0.9108], ["In", 0.9615, 0.2687, 0.7285], ["O", 0.9226, 0.4064, 0.857], ["Hf", 0.7904, 0.2914, 0.6648], ["O", 0.6872, 0.7989, 0.7391], ["O", 0.1668, 0.0071, 0.9141], ["O", 0.3225, 0.1792, 0.6403], ["O", 0.3716, 0.8755, 0.8245], ["O", 0.9799, 0.4629, 0.6424], ["O", 0.6543, 0.823, 0.6386], ["O", 0.3195, 0.8468, 0.9123], ["Hf", 0.5309, 0.6495, 0.6655], ["Hf", 0.1267, 0.0813, 0.8417], ["O", 0.6628, 0.9988, 0.9155], ["O", 0.3319, 0.3239, 0.9046], ["Hf", 0.681, 0.1858, 0.9348], ["O", 0.6654, 0.3058, 0.9623], ["O", 0.8158, 0.3339, 0.743], ["O", 0.5208, 0.4841, 0.642], ["O", 0.7686, 0.6015, 0.7416], ["Hf", 0.3222, 0.0042, 0.9366], ["O", 0.3336, 0.686, 0.9578], ["In", 0.3812, 0.0892, 0.731], ["O", 0.2683, 0.1844, 0.7463], ["In", 0.3921, 0.8844, 0.8695], ["O", 0.6567, 0.0321, 0.8209], ["O", 0.1493, 0.2679, 0.6983], ["O", 0.4364, 0.0314, 0.7785], ["In", 0.9499, 0.6699, 0.7717], ["O", 0.8532, 0.824, 0.9148], ["O", 0.2172, 0.4302, 0.7958], ["Hf", 0.7062, 0.4153, 0.7201], ["O", 0.3172, 0.5531, 0.8507], ["O", 0.1804, 0.8243, 0.9594], ["O", 0.3596, 0.4988, 0.687], ["O", 0.5429, 0.4327, 0.701], ["O", 0.5849, 0.2394, 0.8103], ["Hf", 0.1509, 0.1436, 0.6679], ["O", 0.8097, 0.1489, 0.9606], ["Hf", 0.6268, 0.6487, 0.7718], ["Hf", 0.1631, 0.4522, 0.6751], ["O", 0.8357, 0.2907, 0.803], ["O", 0.4964, 0.4811, 0.8655], ["O", 0.0146, 0.0412, 0.9608], ["O", 0.3114, 0.1506, 0.9614], ["O", 0.6784, 0.7777, 0.8536], ["O", 0.4164, 0.7597, 0.7588], ["O", 0.1772, 0.8099, 0.6444], ["O", 0.4512, 0.7517, 0.8895], ["Hf", 0.1817, 0.1987, 0.9353], ["O", 0.4958, 0.9948, 0.958], ["O", 0.9867, 0.8644, 0.7545], ["O", 0.8417, 0.3199, 0.9079], ["O", 0.2047, 0.053, 0.8041], ["O", 0.0206, 0.5189, 0.9613], ["O", 0.6668, 0.8289, 0.9588], ["Hf", 0.9975, 0.3044, 0.8835], ["O", 0.971, 0.9966, 0.6939], ["O", 0.6472, 0.0278, 0.7597], ["O", 0.5199, 0.5184, 0.8071], ["O", 0.7888, 0.6487, 0.7976], ["O", 0.6359, 0.8043, 0.7969], ["O", 0.7658, 0.6189, 0.965], ["Hf", 0.6653, 0.2086, 0.7732], ["Hf", 0.3415, 0.3689, 0.721], ["Hf", 0.3694, 0.5379, 0.8911], ["O", 0.5588, 0.2707, 0.7474], ["Hf", 0.0147, 0.8453, 0.8877], ["O", 0.9862, 0.0168, 0.6403], ["Hf", 0.3477, 0.8255, 0.6699], ["Hf", 0.3448, 0.4215, 0.8297], ["O", 0.5103, 0.6262, 0.9248], ["Hf", 0.247, 0.5683, 0.7633], ["Hf", 0.699, 0.6448, 0.9297]]}, "structure_after_r2scan": {"lattice_angstrom": [[9.567, 5.524, 0.0], [-9.567, 5.524, 0.0], [0.0, 0.0, 46.624]], "sites_fractional": [["Ga", 0.0016, 0.4961, 0.6021], ["Ga", 0.1671, 0.8305, 0.6046], ["Ga", 0.9977, 0.9979, 0.6007], ["Ga", 0.165, 0.3284, 0.6021], ["Ga", 0.3341, 0.664, 0.6033], ["Ga", 0.3306, 0.1641, 0.601], ["Ga", 0.5023, 0.4961, 0.601], ["Ga", 0.6624, 0.8288, 0.599], ["Ga", 0.4969, 0.9951, 0.604], ["Ga", 0.6664, 0.3275, 0.6004], ["Ga", 0.8358, 0.6644, 0.6019], ["Ga", 0.8297, 0.1611, 0.6013], ["N", 0.168, 0.6651, 0.5889], ["N", 0.3312, 0.9972, 0.5892], ["N", 0.1647, 0.1642, 0.5875], ["N", 0.3334, 0.4964, 0.589], ["N", 0.4959, 0.83, 0.5877], ["N", 0.4999, 0.3295, 0.5876], ["N", 0.668, 0.6631, 0.5877], ["N", 0.831, 0.9963, 0.5873], ["N", 0.6631, 0.1593, 0.5879], ["N", 0.8338, 0.4949, 0.5881], ["N", 0.0035, 0.8337, 0.5886], ["N", 0.9984, 0.3279, 0.5884], ["Ga", 0.1673, 0.6672, 0.5469], ["Ga", 0.3328, 0.9989, 0.547], ["Ga", 0.1665, 0.1666, 0.5459], ["Ga", 0.3332, 0.5, 0.5466], ["Ga", 0.4986, 0.8332, 0.5462], ["Ga", 0.5, 0.3328, 0.5459], ["Ga", 0.6673, 0.666, 0.5459], ["Ga", 0.8334, 1.0, 0.5457], ["Ga", 0.6656, 0.1649, 0.5462], ["Ga", 0.8338, 0.4994, 0.5463], ["Ga", 0.0014, 0.8336, 0.5466], ["Ga", 0.9998, 0.3328, 0.5464], ["N", 0.0, 0.5, 0.5324], ["N", 0.1667, 0.8333, 0.5324], ["N", 0.0, 0.0, 0.5324], ["N", 0.1667, 0.3333, 0.5324], ["N", 0.3333, 0.6667, 0.5324], ["N", 0.3333, 0.1667, 0.5324], ["N", 0.5, 0.5, 0.5324], ["N", 0.6667, 0.8333, 0.5324], ["N", 0.5, 0.0, 0.5324], ["N", 0.6667, 0.3333, 0.5324], ["N", 0.8333, 0.6667, 0.5324], ["N", 0.8333, 0.1667, 0.5324], ["Ga", 0.0, 0.5, 0.4904], ["Ga", 0.1667, 0.8333, 0.4904], ["Ga", 0.0, 0.0, 0.4904], ["Ga", 0.1667, 0.3333, 0.4904], ["Ga", 0.3333, 0.6667, 0.4904], ["Ga", 0.3333, 0.1667, 0.4904], ["Ga", 0.5, 0.5, 0.4904], ["Ga", 0.6667, 0.8333, 0.4904], ["Ga", 0.5, 0.0, 0.4904], ["Ga", 0.6667, 0.3333, 0.4904], ["Ga", 0.8333, 0.6667, 0.4904], ["Ga", 0.8333, 0.1667, 0.4904], ["N", 0.1667, 0.6667, 0.4766], ["N", 0.3333, 1.0, 0.4766], ["N", 0.1667, 0.1667, 0.4766], ["N", 0.3333, 0.5, 0.4766], ["N", 0.5, 0.8333, 0.4766], ["N", 0.5, 0.3333, 0.4766], ["N", 0.6667, 0.6667, 0.4766], ["N", 0.8333, 1.0, 0.4766], ["N", 0.6667, 0.1667, 0.4766], ["N", 0.8333, 0.5, 0.4766], ["N", 0.0, 0.8333, 0.4766], ["N", 1.0, 0.3333, 0.4766], ["Ga", 0.1667, 0.6667, 0.4347], ["Ga", 0.3333, 1.0, 0.4347], ["Ga", 0.1667, 0.1667, 0.4347], ["Ga", 0.3333, 0.5, 0.4347], ["Ga", 0.5, 0.8333, 0.4347], ["Ga", 0.5, 0.3333, 0.4347], ["Ga", 0.6667, 0.6667, 0.4347], ["Ga", 0.8333, 1.0, 0.4347], ["Ga", 0.6667, 0.1667, 0.4347], ["Ga", 0.8333, 0.5, 0.4347], ["Ga", 0.0, 0.8333, 0.4347], ["Ga", 1.0, 0.3333, 0.4347], ["N", 0.0, 0.5, 0.4209], ["N", 0.1667, 0.8333, 0.4209], ["N", 0.0, 0.0, 0.4209], ["N", 0.1667, 0.3333, 0.4209], ["N", 0.3333, 0.6667, 0.4209], ["N", 0.3333, 0.1667, 0.4209], ["N", 0.5, 0.5, 0.4209], ["N", 0.6667, 0.8333, 0.4209], ["N", 0.5, 0.0, 0.4209], ["N", 0.6667, 0.3333, 0.4209], ["N", 0.8333, 0.6667, 0.4209], ["N", 0.8333, 0.1667, 0.4209], ["Ga", 0.0, 0.5, 0.379], ["Ga", 0.1667, 0.8333, 0.379], ["Ga", 0.0, 0.0, 0.379], ["Ga", 0.1667, 0.3333, 0.379], ["Ga", 0.3333, 0.6667, 0.379], ["Ga", 0.3333, 0.1667, 0.379], ["Ga", 0.5, 0.5, 0.379], ["Ga", 0.6667, 0.8333, 0.379], ["Ga", 0.5, 0.0, 0.379], ["Ga", 0.6667, 0.3333, 0.379], ["Ga", 0.8333, 0.6667, 0.379], ["Ga", 0.8333, 0.1667, 0.379], ["N", 0.1667, 0.6667, 0.3652], ["N", 0.3333, 1.0, 0.3652], ["N", 0.1667, 0.1667, 0.3652], ["N", 0.3333, 0.5, 0.3652], ["N", 0.5, 0.8333, 0.3652], ["N", 0.5, 0.3333, 0.3652], ["N", 0.6667, 0.6667, 0.3652], ["N", 0.8333, 1.0, 0.3652], ["N", 0.6667, 0.1667, 0.3652], ["N", 0.8333, 0.5, 0.3652], ["N", 0.0, 0.8333, 0.3652], ["N", 1.0, 0.3333, 0.3652], ["H", 0.3333, 1.0, 0.3434], ["H", 0.1667, 0.1667, 0.3434], ["H", 0.3333, 0.5, 0.3434], ["H", 0.5, 0.8333, 0.3434], ["H", 0.6667, 0.6667, 0.3434], ["H", 0.6667, 0.1667, 0.3434], ["H", 0.8333, 0.5, 0.3434], ["H", 0.0, 0.8333, 0.3434], ["H", 1.0, 0.3333, 0.3434], ["Ga", 0.0008, 0.5032, 0.9994], ["Ga", 0.1672, 0.8347, 0.9989], ["Ga", 0.0035, 0.0085, 0.9989], ["Ga", 0.1688, 0.3375, 0.9993], ["Ga", 0.3333, 0.6733, 0.9981], ["Ga", 0.3315, 0.1702, 0.0008], ["Ga", 0.501, 0.5046, 0.0068], ["Ga", 0.6695, 0.8386, 0.999], ["Ga", 0.5024, 0.0056, 0.9989], ["Ga", 0.6708, 0.3373, 0.0002], ["Ga", 0.8322, 0.6668, 0.001], ["Ga", 0.833, 0.1697, 0.9994], ["N", 0.1687, 0.6704, 0.0137], ["N", 0.3344, 0.0032, 0.0131], ["N", 0.1681, 0.1718, 0.0147], ["N", 0.3348, 0.5082, 0.0135], ["N", 0.5016, 0.8375, 0.0124], ["N", 0.5011, 0.3368, 0.0137], ["N", 0.6667, 0.6727, 0.0148], ["N", 0.8345, 0.0027, 0.0133], ["N", 0.6665, 0.168, 0.0143], ["N", 0.8357, 0.5028, 0.0144], ["N", 0.001, 0.8376, 0.0123], ["N", 0.0013, 0.3361, 0.013], ["Ga", 0.1669, 0.6672, 0.0552], ["Ga", 0.3337, 0.9998, 0.0551], ["Ga", 0.1663, 0.1671, 0.0558], ["Ga", 0.3315, 0.5012, 0.056], ["Ga", 0.5002, 0.834, 0.0547], ["Ga", 0.5003, 0.3321, 0.0562], ["Ga", 0.6682, 0.6694, 0.0566], ["Ga", 0.8337, 0.0007, 0.0551], ["Ga", 0.6666, 0.166, 0.0555], ["Ga", 0.8342, 0.5001, 0.0557], ["Ga", 0.001, 0.8347, 0.0548], ["Ga", 0.9997, 0.3335, 0.055], ["N", 0.0, 0.5, 0.0694], ["N", 0.1667, 0.8333, 0.0694], ["N", 0.0, 0.0, 0.0694], ["N", 0.1667, 0.3333, 0.0694], ["N", 0.3333, 0.6667, 0.0694], ["N", 0.3333, 0.1667, 0.0694], ["N", 0.5, 0.5, 0.0694], ["N", 0.6667, 0.8333, 0.0694], ["N", 0.5, 0.0, 0.0694], ["N", 0.6667, 0.3333, 0.0694], ["N", 0.8333, 0.6667, 0.0694], ["N", 0.8333, 0.1667, 0.0694], ["Ga", 0.0, 0.5, 0.1114], ["Ga", 0.1667, 0.8333, 0.1114], ["Ga", 0.0, 0.0, 0.1114], ["Ga", 0.1667, 0.3333, 0.1114], ["Ga", 0.3333, 0.6667, 0.1114], ["Ga", 0.3333, 0.1667, 0.1114], ["Ga", 0.5, 0.5, 0.1114], ["Ga", 0.6667, 0.8333, 0.1114], ["Ga", 0.5, 0.0, 0.1114], ["Ga", 0.6667, 0.3333, 0.1114], ["Ga", 0.8333, 0.6667, 0.1114], ["Ga", 0.8333, 0.1667, 0.1114], ["N", 0.1667, 0.6667, 0.1251], ["N", 0.3333, 1.0, 0.1251], ["N", 0.1667, 0.1667, 0.1251], ["N", 0.3333, 0.5, 0.1251], ["N", 0.5, 0.8333, 0.1251], ["N", 0.5, 0.3333, 0.1251], ["N", 0.6667, 0.6667, 0.1251], ["N", 0.8333, 1.0, 0.1251], ["N", 0.6667, 0.1667, 0.1251], ["N", 0.8333, 0.5, 0.1251], ["N", 0.0, 0.8333, 0.1251], ["N", 1.0, 0.3333, 0.1251], ["Ga", 0.1667, 0.6667, 0.1671], ["Ga", 0.3333, 1.0, 0.1671], ["Ga", 0.1667, 0.1667, 0.1671], ["Ga", 0.3333, 0.5, 0.1671], ["Ga", 0.5, 0.8333, 0.1671], ["Ga", 0.5, 0.3333, 0.1671], ["Ga", 0.6667, 0.6667, 0.1671], ["Ga", 0.8333, 1.0, 0.1671], ["Ga", 0.6667, 0.1667, 0.1671], ["Ga", 0.8333, 0.5, 0.1671], ["Ga", 0.0, 0.8333, 0.1671], ["Ga", 1.0, 0.3333, 0.1671], ["N", 0.0, 0.5, 0.1808], ["N", 0.1667, 0.8333, 0.1808], ["N", 0.0, 0.0, 0.1808], ["N", 0.1667, 0.3333, 0.1808], ["N", 0.3333, 0.6667, 0.1808], ["N", 0.3333, 0.1667, 0.1808], ["N", 0.5, 0.5, 0.1808], ["N", 0.6667, 0.8333, 0.1808], ["N", 0.5, 0.0, 0.1808], ["N", 0.6667, 0.3333, 0.1808], ["N", 0.8333, 0.6667, 0.1808], ["N", 0.8333, 0.1667, 0.1808], ["Ga", 0.0, 0.5, 0.2228], ["Ga", 0.1667, 0.8333, 0.2228], ["Ga", 0.0, 0.0, 0.2228], ["Ga", 0.1667, 0.3333, 0.2228], ["Ga", 0.3333, 0.6667, 0.2228], ["Ga", 0.3333, 0.1667, 0.2228], ["Ga", 0.5, 0.5, 0.2228], ["Ga", 0.6667, 0.8333, 0.2228], ["Ga", 0.5, 0.0, 0.2228], ["Ga", 0.6667, 0.3333, 0.2228], ["Ga", 0.8333, 0.6667, 0.2228], ["Ga", 0.8333, 0.1667, 0.2228], ["N", 0.1667, 0.6667, 0.2365], ["N", 0.3333, 1.0, 0.2365], ["N", 0.1667, 0.1667, 0.2365], ["N", 0.3333, 0.5, 0.2365], ["N", 0.5, 0.8333, 0.2365], ["N", 0.5, 0.3333, 0.2365], ["N", 0.6667, 0.6667, 0.2365], ["N", 0.8333, 1.0, 0.2365], ["N", 0.6667, 0.1667, 0.2365], ["N", 0.8333, 0.5, 0.2365], ["N", 0.0, 0.8333, 0.2365], ["N", 1.0, 0.3333, 0.2365], ["H", 0.3333, 1.0, 0.2584], ["H", 0.1667, 0.1667, 0.2584], ["H", 0.3333, 0.5, 0.2584], ["H", 0.5, 0.8333, 0.2584], ["H", 0.6667, 0.6667, 0.2584], ["H", 0.6667, 0.1667, 0.2584], ["H", 0.8333, 0.5, 0.2584], ["H", 0.0, 0.8333, 0.2584], ["H", 1.0, 0.3333, 0.2584], ["O", 0.1072, 0.6373, 0.771], ["In", 0.6935, 0.6312, 0.8398], ["O", 0.4071, 0.9513, 0.7096], ["O", 0.9775, 0.0748, 0.8108], ["O", 0.8395, 0.1589, 0.8595], ["Hf", 0.1535, 0.6549, 0.9342], ["O", 0.1705, 0.5051, 0.9044], ["Hf", 0.5077, 0.8307, 0.9319], ["O", 0.7276, 0.7759, 0.6849], ["O", 0.1863, 0.9588, 0.8575], ["Hf", 0.501, 0.3188, 0.6642], ["O", 0.2074, 0.3529, 0.9615], ["O", 0.8757, 0.6823, 0.8636], ["O", 0.5909, 0.2392, 0.6942], ["Hf", 0.873, 0.8274, 0.7171], ["Hf", 0.8072, 0.9716, 0.664], ["Hf", 0.7922, 0.9768, 0.8356], ["O", 0.0216, 0.6821, 0.9063], ["O", 0.7246, 0.0573, 0.6942], ["Hf", 0.4002, 0.0966, 0.819], ["O", 0.6784, 0.4936, 0.9083], ["O", 0.4462, 0.5426, 0.7513], ["O", 0.1894, 0.4684, 0.7325], ["In", 0.8478, 0.017, 0.934], ["O", 0.6789, 0.3933, 0.8599], ["O", 0.1589, 0.3179, 0.6423], ["Hf", 0.5262, 0.9192, 0.792], ["In", 0.0169, 0.2911, 0.805], ["Hf", 0.8525, 0.5135, 0.8864], ["O", 0.3564, 0.249, 0.8454], ["Hf", 0.9891, 0.6431, 0.6662], ["O", 0.4722, 0.9707, 0.6428], ["O", 0.9998, 0.2056, 0.763], ["O", 0.4965, 0.1778, 0.9137], ["Hf", 0.5808, 0.914, 0.7235], ["O", 0.9589, 0.9788, 0.8625], ["O", 0.9527, 0.3312, 0.6867], ["O", 0.4873, 0.7844, 0.6901], ["O", 0.3471, 0.6569, 0.6434], ["O", 0.6464, 0.2971, 0.64], ["O", 0.5119, 0.1213, 0.8586], ["O", 0.3319, 0.2113, 0.6925], ["O", 0.1693, 0.6443, 0.6857], ["O", 0.8047, 0.1379, 0.6411], ["O", 0.8674, 0.6668, 0.6396], ["O", 0.8166, 0.4594, 0.6832], ["In", 0.0969, 0.086, 0.769], ["Hf", 0.7333, 0.2564, 0.8407], ["Hf", 0.4932, 0.313, 0.8828], ["O", 0.1276, 0.2908, 0.8471], ["O", 0.9653, 0.7329, 0.701], ["O", 0.0169, 0.1879, 0.9105], ["In", 0.9771, 0.3022, 0.7287], ["O", 0.9304, 0.4274, 0.8574], ["Hf", 0.7555, 0.2483, 0.6711], ["O", 0.696, 0.8263, 0.7386], ["O", 0.1715, 0.0209, 0.9136], ["O", 0.3233, 0.187, 0.6405], ["O", 0.386, 0.8963, 0.8242], ["O", 0.0183, 0.4914, 0.6415], ["O", 0.6547, 0.8227, 0.6385], ["O", 0.3254, 0.859, 0.9119], ["Hf", 0.5341, 0.6527, 0.6673], ["Hf", 0.1351, 0.1009, 0.8412], ["O", 0.6643, 0.0115, 0.9153], ["O", 0.336, 0.3375, 0.9048], ["Hf", 0.6844, 0.1994, 0.9344], ["O", 0.6693, 0.318, 0.9623], ["O", 0.8248, 0.3622, 0.7418], ["O", 0.5222, 0.4926, 0.6411], ["O", 0.7666, 0.6221, 0.7432], ["Hf", 0.3251, 0.0146, 0.9361], ["O", 0.3356, 0.6972, 0.9579], ["In", 0.4026, 0.1226, 0.7276], ["O", 0.2782, 0.2067, 0.7453], ["In", 0.4084, 0.9013, 0.8692], ["O", 0.6712, 0.0618, 0.819], ["O", 0.1444, 0.2838, 0.6981], ["O", 0.4504, 0.0573, 0.7789], ["In", 0.9563, 0.6905, 0.7725], ["O", 0.8574, 0.8403, 0.9138], ["O", 0.2255, 0.4529, 0.7966], ["Hf", 0.7135, 0.4444, 0.7194], ["O", 0.3189, 0.5678, 0.852], ["O", 0.1843, 0.8357, 0.9592], ["O", 0.3529, 0.5085, 0.6857], ["O", 0.5508, 0.4625, 0.6989], ["O", 0.5939, 0.2646, 0.8103], ["Hf", 0.1508, 0.1592, 0.6681], ["O", 0.8111, 0.1588, 0.9604], ["Hf", 0.6348, 0.6738, 0.7718], ["Hf", 0.1565, 0.464, 0.6713], ["O", 0.8468, 0.3191, 0.8022], ["O", 0.5024, 0.4999, 0.8659], ["O", 0.0163, 0.051, 0.9606], ["O", 0.3132, 0.1592, 0.9614], ["O", 0.6829, 0.8022, 0.8535], ["O", 0.4298, 0.7829, 0.7586], ["O", 0.1722, 0.8118, 0.6448], ["O", 0.4596, 0.7644, 0.89], ["Hf", 0.1844, 0.2089, 0.9351], ["O", 0.4974, 0.005, 0.9581], ["O", 0.9973, 0.8845, 0.7541], ["O", 0.8435, 0.3339, 0.9075], ["O", 0.217, 0.0782, 0.8036], ["O", 0.023, 0.5285, 0.9609], ["O", 0.6716, 0.8394, 0.9586], ["Hf", 0.0027, 0.3207, 0.883], ["O", 0.97, 0.0095, 0.694], ["O", 0.6544, 0.0556, 0.7572], ["O", 0.5246, 0.5506, 0.8074], ["O", 0.7953, 0.6717, 0.7981], ["O", 0.6561, 0.8384, 0.7968], ["O", 0.7783, 0.6361, 0.9643], ["Hf", 0.6744, 0.2357, 0.7728], ["Hf", 0.3411, 0.3919, 0.721], ["Hf", 0.3733, 0.5503, 0.8921], ["O", 0.5698, 0.3036, 0.7478], ["Hf", 0.0196, 0.862, 0.8865], ["O", 0.9875, 0.0213, 0.6404], ["Hf", 0.3443, 0.828, 0.6701], ["Hf", 0.3513, 0.4422, 0.8302], ["O", 0.5128, 0.6363, 0.9258], ["Hf", 0.2575, 0.5927, 0.7648], ["Hf", 0.7052, 0.6632, 0.93]]}, "definitions": "The barrier for holes is the channel's valence edge less the insulator's, and that for electrons is the insulator's conduction edge less the channel's. By our own rule, the glass's valence edge passes over one filled level for every 20 anions, which in oxides usually puts it 0.2 to 0.7 eV under the highest, and with nitrogen can put it further. Its conduction edge passes over up to as many empty levels that are spread over fewer than ten atoms.", "run_times": ["r²SCAN and HSE06 on the channel's crystal (4 atoms): 11 s on 16 vCPUs (Intel Xeon).", "melt, quench and vibrations of the glass with PET-MAD, 6 runs (116 atoms): 917 to 993 s each on 4 vCPUs (Intel Xeon).", "r²SCAN relaxation of the glass in the DFT code, 6 runs (116 atoms): 308 to 1,742 s each on 16 vCPUs (AMD EPYC, Intel Xeon).", "levels of the glass in the DFT code, once with HSE06 and twice with dielectric-dependent PBE0, 6 runs (116 atoms): 641 to 808 s each on 16 vCPUs (AMD EPYC).", "melt and quench of the insulator on the channel with PET-MAD, 10 runs (293 atoms): 1,202 to 4,118 s each on 16 vCPUs (AMD EPYC).", "r²SCAN relaxation of the stack in the DFT code, 10 runs (383 atoms): 450 to 1,464 s each on 16 vCPUs (AMD EPYC, Intel Xeon)."]}